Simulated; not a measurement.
{"formula": "Y6IO12", "space_group": "R-3", "property": "magnetic ground state among collinear orders", "method": {"name": "r²SCAN", "program": "dft", "known_error": "On insulators without a U in our tests, it told rightly whether a magnet has a net moment or is an antiferromagnet in 124 of 135, missed measured ordered moments by 0.4 μB on average, and gave an order to 9 of 22 that really have none. Its competing phases and elements may have used any of our builds. Put on one zero, their energies agreed within 0.13 meV per atom in nine of ten, but about one magnetic run in fifty ended in another state."}, "notes": ["The moments are spins alone, and a site's is that within a sphere whose radius is about 0.4 of its atom's shortest bond.", "A label such as O2 counts that element's sites, in the structure's order.", "The values leave out spin–orbit coupling."], "caution": "Some of these results are doubtful; see the notes after them.", "values": {"magnetic_order": "antiferromagnetic", "kind_of_order_is_decided_in_this_method": true, "net_moment_μB_per_formula_unit": 0.0, "site_moments_μB": {"I": [0.1, -0.1], "O2": [0.11, -0.11]}, "list_of_orders": [{"order": "the ground state's order (spins opposed in all of the O2–O2 pairs at 2.84 Å)", "energy_meV_per_magnetic_atom": -3.9}, {"order": "spins opposed in 2/3 of the O2–O2 pairs at 2.84 Å", "energy_meV_per_magnetic_atom": -2.6}, {"order": "spins opposed in 1/3 of the O2–O2 pairs at 2.84 Å", "energy_meV_per_magnetic_atom": -1.4}, {"order": "parallel spins", "energy_meV_per_magnetic_atom": 0}]}, "structure": {"cell": {"a": 9.841, "c": 9.377}, "sites": [["Y", "18f", 0.0402, 0.2524, 0.6429], ["I", "3a", 0, 0, 0], ["O", "18f", 0.0313, 0.2231, 0.4002], ["O", "18f", 0.0414, 0.1915, 0.888]], "relaxed_in": "r²SCAN", "starting_structure": "a calculated one from the Alexandria database"}, "ground_state": {"method": "r²SCAN", "program": "dft", "energy_above_hull_meV_per_atom": 12}, "notes_on_the_results": {"notes": ["By their coarse meshes of k-points, the list's energies can be several meV off.", "Spins are parallel out to 2.71 Å, and opposed in all of the O2–O2 pairs at 2.84 Å and in none at 2.98 Å. Each spin is spread over several atoms or lies between them. The spin density's absolute value adds up to 1.00 μB per formula unit, and the moments within atomic spheres, without their signs, to 0.77. The state that counts as parallel spins has a net moment of 0.99 μB per formula unit.", "This is the lowest state found from ten collinear starts. The list's distances and energies, per magnetic atom, are from rougher runs with fewer k-points, on the structure relaxed from parallel spins. With the full k-points, and relaxed only where that promised a gain, this state lies 3.9 meV per magnetic atom below parallel spins. Relaxing this order promised next to no gain, so its structure is the one to which the parallel start relaxed. The list leaves out the starts that lost their opposed spins, or that were compared only on other k-points. In the list, the state at 0 is a metal. The atoms that count as magnetic here are all of the I and half of the O.", "Where a spin is spread over several atoms, as here, the gap in r²SCAN was typically about half of HSE06's in our tests."]}}